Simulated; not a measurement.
{"material": "amorphous Hf₇₇Si₁₅Zr₈ oxynitride with 22% N", "nominal_atomic_percent": {"Hf": 27.48, "N": 14.15, "O": 50.16, "Si": 5.35, "Zr": 2.86}, "how_its_cells_were_made": "The learned potential PET-MAD-S 1.6 cooled 6 melts of about 99 atoms (starting temperature 4300 to 4500 K) at 95 to 98 K/ps, with its pressure corrected to DFT's, to 45% of their starting temperature, and then to 300 K in a few ps. VASP, in r²SCAN+rVV10 without spin, then relaxed each glass's atoms and volume at 0 K. Springs kept the hot anions from pairing. So fast a quench leaves more disorder than a real glass has, and the composition may really crystallise or unmix.", "cell": "Number 6 of 6. One cell's values scatter about the glass's.", "atoms_in_the_cell": {"Hf": 27, "N": 14, "O": 51, "Si": 6, "Zr": 3}, "structure": {"method": "A learned potential's quench, last relaxed in r²SCAN+rVV10 by our DFT code.", "cubic_cell_side_angstrom": 10.756, "positions_angstrom": {"Hf": [[4.39, 1.03, 8.52], [7.04, 0.73, 6.68], [2.93, 8.6, 3.84], [10.37, 9.71, 3.98], [6.96, 10.17, 9.8], [1.79, 2.57, 8.1], [4.21, 0.13, 5.11], [5.57, 7.04, 4.81], [0.54, 6.79, 2.42], [7.41, 4.39, 1.26], [10.15, 1.88, 5.79], [9.9, 3.58, 3.08], [4.31, 3.46, 5.58], [4.47, 3.71, 0.35], [2.45, 2.29, 3.29], [3.57, 5.43, 2.91], [7.58, 6.65, 7.81], [7.79, 2.71, 9.13], [0.05, 7.22, 7.5], [8.83, 0.8, 1.65], [1.14, 4.83, 5.42], [5.54, 7.33, 0.18], [6.45, 9.78, 3.05], [1.51, 9.99, 6.82], [10.48, 8.83, 10.24], [4.95, 8.48, 7.52], [6.33, 2.08, 3.57]], "N": [[0.75, 2.87, 9.85], [4.31, 1.98, 4.05], [10.56, 9.3, 8.11], [6.48, 0.28, 4.69], [8.66, 9.79, 2.65], [2.17, 10.6, 4.87], [6.4, 2.91, 5.63], [10.17, 7.44, 0.92], [4.7, 10.01, 9.61], [6.26, 7.56, 9.09], [4.12, 8.46, 5.52], [2.76, 4.1, 4.42], [6.33, 1.46, 8.57], [7.73, 9.96, 7.92]], "O": [[3.18, 4.07, 7.27], [10.49, 2.25, 1.43], [7.18, 6.34, 0.85], [0.06, 4.63, 1.47], [9.28, 6.83, 8.77], [9.4, 10.5, 5.87], [4.44, 6.38, 7.37], [1.1, 8.84, 2.84], [8.93, 7.94, 6.48], [3.07, 3.64, 1.83], [0.67, 8.53, 5.73], [4.44, 7.32, 2.99], [1.06, 7.22, 9.47], [9.74, 7.73, 3.56], [2.15, 6.59, 3.84], [0.73, 1.09, 7.01], [8.63, 2.01, 7.23], [1.82, 9.61, 10.55], [2.84, 8.96, 8.07], [4.57, 5.61, 0.82], [10.14, 5.84, 6.18], [2.89, 5.41, 9.42], [8.41, 5.22, 2.91], [6.4, 3.77, 10.27], [4.39, 9.94, 3.22], [8.08, 1.09, 10.47], [3.51, 7.77, 10.28], [5.01, 5.16, 4.4], [8.95, 3.63, 5.17], [5.12, 10.51, 6.95], [0.62, 2.9, 4.32], [10.4, 10.64, 0.5], [2.26, 0.68, 8.92], [3.72, 2.67, 9.57], [6.33, 8.92, 1.07], [6.69, 0.73, 2.02], [7.27, 5.59, 5.71], [9.93, 1.02, 3.76], [7.69, 4.4, 7.75], [0.53, 3.48, 6.79], [2.36, 1.1, 1.69], [3.58, 1.74, 6.71], [5.75, 3.49, 2.01], [8.16, 2.72, 2.47], [2.11, 6.34, 1.15], [6.48, 7.82, 6.46], [8.96, 3.78, 10.65], [7.09, 7.75, 3.68], [10.68, 5.35, 3.85], [1.8, 6.14, 7.01], [8.49, 9.08, 10.56]], "Si": [[9.13, 9.45, 7.16], [10.54, 3.51, 0.3], [3.15, 9.31, 9.67], [7.6, 3.98, 6.12], [2.28, 6.63, 10.34], [3.13, 5.6, 7.79]], "Zr": [[8.39, 7.92, 1.65], [8.91, 6.31, 4.65], [1.3, 0.94, 0.11]]}}, "density": {"method": "The volume that VASP's r²SCAN+rVV10 gave after the learned potential's quench.", "known_error": "It was 4% from the measured density (root mean square) in 45 oxide glasses and dense films.", "g_per_cm3": 8.37}, "thermal_conductivity": {"method": "Calculated by the harmonic theory of Allen and Feldman, in r²SCAN+rVV10 without spin, by our plane-wave PAW DFT code. That relaxed the cell's atoms again at its volume, to 0.003 eV/Å, and found its force constants by perturbation theory, at 500 eV and Γ. They were interpolated to 4×4×4 wavevectors, with the long-ranged forces of the Born charges. A mode's diffusivity sums its couplings to the others by the heat flux, and we gave that sum's delta function a Gaussian's standard deviation of 1.2 meV, which is four spacings of the lower half of the modes. The modes have Bose–Einstein statistics, and the structure is frozen at every temperature. Anharmonicity, the long free paths of sound waves, any electrons' heat and a film's interfaces are left out.", "known_error": "It usually reads low, and it failed its check on films. For about 55 bulk oxide glasses at room temperature, it gave a median 0.8 of the measured value, and 0.65 to 1.1 for eight in ten. About a quarter of those were measured as diffusivities, which we multiplied by our own heat capacities. For 19 oxide and nitride films the median was 0.8 too, but that range was 0.5 to 1.6, and it predicted the changes between one laboratory's films no better than assuming none. In–Zn and In–Ga–Zn oxides read 0.45 to 0.75, and no oxide of Hf or Zr could be checked. Other temperatures are nearly unchecked, and the cold values can be much lower still, as Si₃N₄'s was at 100 K.", "cautions": ["Some of these results are doubtful; see the notes after them."], "at_300_k_w_per_m_k": 0.783, "along_x_y_and_z_at_300_k_w_per_m_k": [0.789, 0.809, 0.751], "by_temperature_w_per_m_k": {"100 K": 0.374, "150 K": 0.52, "200 K": 0.634, "250 K": 0.72, "300 K": 0.783, "400 K": 0.864, "500 K": 0.91, "600 K": 0.937}, "notes_on_the_results": {"cautions": ["In this cell, some interpolated modes away from Γ are imaginary, and are left out."]}}, "dielectric_response": {"method": "Perturbation theory in r²SCAN+rVV10 by our DFT code, on a shifted 2×2×2 mesh, with the ions' part from the harmonic modes at Γ. One soft mode can dominate that part in a cell.", "known_error": "These weren't themselves checked against measurements. In 356 oxide cells both constants were a median 2% above those of a method in VASP, whose static constant erred by about 25% against measured oxides. That one was 1.6 to 1.8 times too high for five of nine films with much La or Zr, and only 0.4 to 0.6 of the four highest measured constants, those of Nb₂O₅, SrTa₂O₆, LaLuO₃ and a bismuth borate.", "electronic_dielectric_constant": 4.74, "static_dielectric_constant": 20.6, "mean_born_charges_e": {"Hf": 4.87, "N": -3.02, "O": -2.46, "Si": 3.58, "Zr": 4.83}}, "run_times": ["r²SCAN+rVV10 relaxation, perturbation theory with a field and Allen–Feldman sums in our DFT code (101 atoms): 848 s on 16 vCPUs (AMD EPYC)."]}